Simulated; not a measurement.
{"formula": "FeSO4", "space_group": "Pnma", "property": "magnetic ground state among collinear orders", "method": {"name": "r²SCAN+U (U = 2.5 eV on Fe)", "program": "dft", "known_error": "On oxides and halides with a U in our tests, it told rightly whether a magnet has a net moment or is an antiferromagnet in 158 of 184, missed measured ordered moments by 0.3 μB on average, and gave an order to 10 of 11 that really have none. Its competing phases and elements may have used one too. Put on one zero, their energies agreed within 0.13 meV per atom in nine of ten, but about one magnetic run in fifty ended in another state."}, "notes": ["The moments are spins alone, and a site's is that within a sphere whose radius is about 0.4 of its atom's shortest bond.", "In our tests on oxides, the gap in r²SCAN with a U missed measured ones by 0.5 eV on average, and was about as often too wide as too narrow."], "caution": "Some of these results are doubtful; see the notes after them.", "structure": {"cell": {"a": 8.752, "b": 6.8, "c": 4.808}, "sites": [["Fe", "4a", 0, 0, 0], ["S", "4c", 0.1777, 0.25, 0.4769], ["O", "4c", 0.1217, 0.25, 0.7682], ["O", "4c", 0.3488, 0.25, 0.4685], ["O", "8d", 0.1255, 0.0701, 0.3377]], "relaxed_in": "r²SCAN+U (U = 2.5 eV on Fe)", "starting_structure": "a measured one from the Crystallography Open Database"}, "values": {"magnetic_order": "antiferromagnetic", "kind_of_order_is_decided_in_this_method": true, "net_moment_μB_per_formula_unit": 0.0, "site_moments_μB": {"Fe": [3.44, -3.44]}, "list_of_orders": [{"order": "spins opposed in none of the Fe–Fe pairs at 3.40 Å, all at 4.81 Å and half at 4.99 Å", "energy_meV_per_magnetic_atom": -4.2}, {"order": "the ground state's order (spins opposed in all of the Fe–Fe pairs at 3.40 Å, none at 4.81 Å and none at 4.99 Å)", "energy_meV_per_magnetic_atom": -4.1}, {"order": "spins opposed in half of the Fe–Fe pairs at 3.40 Å, all at 4.81 Å and half at 4.99 Å", "energy_meV_per_magnetic_atom": -3.6}, {"order": "spins opposed in none of the Fe–Fe pairs at 3.40 Å, none at 4.81 Å and all at 4.99 Å", "energy_meV_per_magnetic_atom": -3.5}, {"order": "parallel spins", "energy_meV_per_magnetic_atom": 0}]}, "ground_state": {"method": "r²SCAN+U", "program": "dft", "energy_above_hull_meV_per_atom": 0}, "notes_on_the_results": {"notes": ["By their coarse meshes of k-points, the list's energies can be several meV off.", "Spins are opposed in all of the Fe–Fe pairs at 3.40 Å and in none at 4.81 Å. The spins form alternating (010) layers, 3.4 Å apart.", "This is the lowest state found from 16 collinear starts. The list's distances and energies, per Fe, are from rougher runs with fewer k-points, on the structure relaxed from parallel spins. With the full k-points, and relaxed only where that promised a gain, this state lies 4.1 meV per Fe below parallel spins. Relaxing this order promised next to no gain, so its structure is the one to which the parallel start relaxed. The list leaves out further states, from −2.6 up.", "The electrons with a U may settle in several states, and this is the lowest that a search found in this cell."]}}